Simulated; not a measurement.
{"formula": "SrAuSi3", "space_group": "I4mm", "property": "sound speeds, the Debye temperature, and rough estimates of the thermal conductivity", "method": {"name": "Christoffel's equation for sound, starting from the crystal as relaxed in optB86b-vdW", "program": "VASP 6.6.1", "run_in": "optB86b-vdW", "by_quantity": ["Debye temperature, longitudinal speed of sound, transverse speed of sound: optB86b-vdW, from the elastic constants"], "in_general": "The elastic constants, from strained cells in the ground state's own method, give the speeds and the Debye temperature. Cahill's model gives the conductivity of a glass, and Slack's formula a rough one for the crystal, with no scattering calculated and the anharmonicity guessed from Poisson's ratio. In our test on 51 measured crystals, with r²SCAN's elastic constants, Slack's was typically off by a factor of 2.6, either way. The ground state's own program gives the stresses. Our own scripts fit the elastic constants to them, and apply the published formulas."}, "values": {"longitudinal_sound_speed_of_a_polycrystal_in_km/s": 4.74, "shear_sound_speed_of_a_polycrystal_in_km/s": 2.56, "Debye_mean_of_the_sound_speeds_in_km/s": 2.85, "highest_sound_speed_in_any_direction_in_km/s": 4.93, "lowest_sound_speed_in_any_direction_in_km/s": 2.25, "acoustic_impedance_of_a_polycrystal_in_MRayl": 29.8, "Debye_temperature_from_the_elastic_constants_in_K": 315, "least_lattice_thermal_conductivity_at_300_K_by_Cahill's_model_in_W/(m_K)": 0.7, "lattice_thermal_conductivity_at_300_K_by_Slack's_formula_in_W/(m_K)": null}, "structure": {"cell": {"a": 4.444, "c": 9.848}, "sites": [["Sr", "2a", 0, 0, 0], ["Au", "2a", 0, 0, 0.3667], ["Si", "2a", 0, 0, 0.6215], ["Si", "4b", 0, 0.5, 0.2433]], "relaxed_in": "optB86b-vdW", "starting_structure": "a calculated one from the Materials Project"}, "notes_on_the_results": {"notes": ["Sound, from the elastic constants by VASP's optB86b-vdW: in a polycrystal 4.74 km/s lengthwise and 2.56 in shear, from a bulk modulus of 86.3 GPa, a shear modulus of 41.4 GPa and a density of 6.30 g/cm³. Its acoustic impedance is 29.8 MRayl.", "The three waves' speeds in km/s are 4.52, 2.91 and 2.38 along a; 4.73, 2.91 and 2.91 along c. Over all directions they range from 2.25 to 4.93.", "Debye temperature: 315 K, from a mean speed of 2.85 km/s, which is over the single crystal's directions and weights the slowest waves most.", "Cahill's model gives 0.70 W/(m K) at 300 K for the conductivity that its lattice would have as a glass, which is roughly the least that it could have.", "In optB86b-vdW it is a metal, whose electrons carry and scatter heat, so Slack's estimate is left out."]}, "run_times": {"this_calculation": ["The learned potential PET-OMat, finite-difference Hessian to precondition DFT's relaxation, 4 runs (5 atoms): 8 to 14 s each on 4 vCPUs, summing to 47 s.", "VASP, optB86b-vdW relaxation in a fixed cell for the elastic constants, 4 runs (5 atoms, 15×15×15 k-mesh, 3 steps): 4.7 to 19 min each on 16 vCPUs (AMD EPYC), summing to 45 min.", "Together these used 12 vCPU-hours."]}}